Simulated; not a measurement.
{"title": "On amorphous Al₂O₃ with 7.2 F per nm², SnCl₄ hands one Cl to one Al atom, and leaves with one of the surface's halogen atoms", "sort": "barrier of a ligand exchange", "process": "A model of a step in thermal atomic layer etching. Materials and reagents are varied systematically, so this pair needn't be a known or workable etch.", "equation": "F* + SnCl₄ → Cl* + SnFCl₃", "notation": "A star marks what is bound to the surface. Each gas is the one written molecule, though some would condense or form dimers, as those of Al and Ga do strongly.", "surface": "amorphous Al₂O₃ with 7.2 F per nm². The reacting atom is one of the top Al atoms, chosen for its bonds to F. It starts with 2 O and 2 F as neighbours, of which 1 F is terminal. Only paths that hand the ligand to that atom were searched.", "series": [{"series": "On fluorides and fluorinated surfaces, SnCl₄ hands one Cl to a metal atom, and leaves with one of the surface's halogen atoms", "what_changes": "the surface", "here": "amorphous Al₂O₃ with 7.2 F per nm²"}, {"series": "On surfaces of Al₂O₃ that end in a halide, SnCl₄ hands one Cl to a metal atom, and leaves with one of the surface's halogen atoms", "what_changes": "the face or the site", "here": "amorphous Al₂O₃ with 7.2 F per nm²"}, {"series": "On amorphous Al₂O₃ with 7.2 F per nm², a reagent hands one Cl to one Al atom, and leaves with one of the surface's halogen atoms", "what_changes": "the reagent", "here": "SnCl₄"}, {"series": "On amorphous Al₂O₃ with 7.2 F per nm², MCl₄ hands one Cl to one Al atom, and leaves with one of the surface's halogen atoms", "what_changes": "the central atom M", "here": "Sn"}], "method": {"slab": "The slab was cut from a glass that the learned potential PET-MAD-S 1.6 quenched from the melt, and that r²SCAN+rVV10 relaxed to zero stress. Its lower part is held, and carries three split water molecules. That potential placed the water, and annealed the slab, and r²SCAN+rVV10 then chose among several forms. The top's F atoms took the places of the hydroxyls from four split water molecules. A search with that potential then led to a lower form of its top, which DFT confirmed and relaxed. For this record DFT relaxed all but the 52 held atoms of the slab's 103 (Al₃₆H₆O₅₃F₈), in a periodic cell of 10.36 by 10.70 Å at 90° (1.11 nm²) that is 27.5 Å high.", "dft": "Plane-wave PAW DFT, with a cutoff of 570 eV (around which the plane waves fade out), the Γ point alone, Gaussian smearing of 0.02 eV and a dipole correction. Each gas is one molecule in a box, at the same cutoff. Structures were converged on r²SCAN+rVV10's own forces, to 0.03 eV/Å unless a doubt says otherwise, by our optimiser, in which a learned potential only chooses the next point. Each energy is then a single point with a search for lower electronic states, magnetic ones included. The values in HSE06-D3(BJ), rev-vdW-DF2, RPBE and ωB97M-V are such single points on r²SCAN+rVV10's structures, and not those methods' own minima or saddles. RPBE has no dispersion term, so can put a state that dispersion binds, as it does a large adsorbed molecule, far too high.", "search": "Paths were searched with the potential PET-MAD (PET-MAD-S 1.6, learned from r²SCAN without spin), with D3(BJ) added. From 52 choices of reacting atoms it relaxed 262 poses with the bonds half made, tried to climb from 48 of them to saddles, and drove the bonds from 20 other starts, and found 22 paths, repeats included. The choices were of these sorts: Sn goes to a terminal F of the same Al atom; Sn goes to a terminal F that isn't bonded to that Al atom; Sn goes to a bridging F of the same Al atom; Sn goes to a bridging F that isn't bonded to that Al atom. 5 of the lowest paths were then tried in DFT. The record gives one that runs downhill from the gas if there is one, and otherwise the lowest, preferring those without side reactions. Each saddle has a negative curvature in DFT, and was followed down on both sides. A lower path, or another reaction altogether, may exist. Any barrier between the gas and the path's start wasn't searched for in DFT. Where a path's products lie above its saddle, it was ranked mostly by their energy in the potential. The potential also searched for deeper bound states, from about 30 starts in which the ligand had already passed. By the potential, none was deep enough for its rise to the products to exceed the path's largest.", "zero_point_terms": "They are harmonic, from the vibrations of 14 atoms at and around the reacting bonds, with all the others held.", "warnings": "The optimiser's points go through the program's interface for dynamics, which can warn of a trajectory's energy whenever the search jumps to an unrelated structure. A real change of electronic state at a given structure shows against its single point, and is then listed as a doubt."}, "known_errors": ["This sort missed our check against the temperatures at which chlorosilanes begin to exchange Cl for F on fluoride powders, which tests only an order. Over 14 cases, the path's highest point over the free reagent in r²SCAN+rVV10 put 16 of 22 like pairs (73%) in the measured order, where the mark was 75% and chance gives 50%. No other reagent or sort of surface was tested. Si(CH₃)₄, which doesn't react, lay above SiCl₄ on 5 of the 5 fluorides that have both values, where the mark was 5 of 6. No single step's measured barrier was found.", "A search with twice the effort and another seed led DFT to a highest saddle or a product over 0.1 eV lower in 8 of 28 repeated cases (by up to 1.19 eV), and to another sort of outcome in 3. On bare oxides alone, it found a lower one in 4 of 7. A finer k-mesh changed 14 cases' energies by 0.003 eV on average (0.4% of their mean size), and by at most 0.01.", "Molecules and crystals passed our check of the changes between like cases, against measured or tabulated enthalpies, which include the vibrations that these energies lack. r²SCAN+rVV10's mean errors, with their shares of the enthalpies' mean size, were 0.17 eV (5%) for 19 sublimations of halides, 0.10 eV (9%) for 13 gaseous dimers and adducts, 0.31 eV (33%) for 9 gas reactions that each exchange two to four F for Cl (half of it from InF₃ alone) and 0.33 eV (35%) for 4 reactions that form gaseous acetylacetonates. In the first two groups its values mostly lie above the enthalpies. On r²SCAN+rVV10's structures the four shares were 4, 8, 50 and 52% in HSE06-D3(BJ); 11, 10, 39 and 46% in rev-vdW-DF2; 43, 42, 41 and 53% in RPBE; 4, 5, 35 and 24% in ωB97M-V.", "Energies are electronic ones, extrapolated to no smearing, with no zero-point, thermal or entropy terms and no spin–orbit coupling. They hold for this slab and coverage, and the slab's size wasn't varied for this case."], "doubts": ["This is one patch of 1.1 nm² of one glass, whose sites differ from each other and from other patches'.", "Some of these results are doubtful; see the notes after them."], "reacting_bonds": {"site_and_mechanism": "Sn goes to a terminal F that isn't bonded to that Al atom", "bonds_to_form": ["Cl105–Al84", "Sn104–F102"], "bonds_to_break": ["Sn104–Cl105"], "bonds_free_to_break_or_stay": ["F102–Al75"]}, "outcome": "One saddle was found on the path. The step's largest rise is from the adsorbed complex to the products apart.", "values": [{"quantity": "barrier", "definition": "The energy of the saddle less that of the adsorbed complex. The path itself starts 0.56 eV above the latter, and no barrier between those two was calculated.", "eV": {"r²SCAN+rVV10": 0.66, "HSE06-D3(BJ)": 0.81, "rev-vdW-DF2": 0.67, "RPBE": 0.25, "ωB97M-V": 0.81}, "agreement": "The slab's 4 methods with dispersion span 0.15 eV, or 23% of r²SCAN+rVV10's value.", "zero_point_term_to_add_eV": {"r²SCAN+rVV10": -0.01}}, {"quantity": "saddle's energy from the gas", "definition": "The energy of the saddle less that of the reactants apart. It's negative where the saddle lies below the gas's level.", "eV": {"r²SCAN+rVV10": -0.08, "HSE06-D3(BJ)": 0.02, "rev-vdW-DF2": 0.17, "RPBE": 0.97, "ωB97M-V": 0.03}, "agreement": "The slab's 4 methods with dispersion disagree on the sign, and span 0.25 eV. RPBE, without dispersion, has the opposite sign to r²SCAN+rVV10.", "zero_point_term_to_add_eV": {"r²SCAN+rVV10": 0.01}}, {"quantity": "reverse barrier", "definition": "The energy of the saddle less that of the path's end.", "eV": {"r²SCAN+rVV10": 0.59, "HSE06-D3(BJ)": 0.64, "rev-vdW-DF2": 0.55, "RPBE": 0.49, "ωB97M-V": 0.62}, "agreement": "The slab's 4 methods with dispersion span 0.09 eV, or 15% of r²SCAN+rVV10's value.", "zero_point_term_to_add_eV": {"r²SCAN+rVV10": -0.01}}, {"quantity": "largest rise", "definition": "Each method's own largest rise from one state to a later one, between the reactants and the products, among the states that it calculated. In r²SCAN+rVV10 it's from the adsorbed complex to the products apart.", "eV": {"r²SCAN+rVV10": 1.3, "HSE06-D3(BJ)": 1.34, "rev-vdW-DF2": 1.07, "RPBE": 0.97, "ωB97M-V": 1.34}, "agreement": "The slab's 4 methods with dispersion span 0.27 eV, or 21% of r²SCAN+rVV10's value.", "zero_point_term_to_add_eV": {"r²SCAN+rVV10": -0.04}}, {"quantity": "adsorption energy", "definition": "The energy of the adsorbed complex less that of the reactants apart. It's negative where the gas binds. That state is a chemically bound adduct, with Sn104–F102 formed. Only places near the reacting sites were searched.", "eV": {"r²SCAN+rVV10": -0.74, "HSE06-D3(BJ)": -0.78, "rev-vdW-DF2": -0.49, "RPBE": 0.72, "ωB97M-V": -0.78}, "agreement": "The slab's 4 methods with dispersion agree on the sign, and span 0.29 eV, or 39% of r²SCAN+rVV10's value. RPBE, without dispersion, has the opposite sign to r²SCAN+rVV10.", "zero_point_term_to_add_eV": {"r²SCAN+rVV10": 0.03}}, {"quantity": "reaction energy", "definition": "The energy of the products apart less that of the reactants apart. It's negative where the step releases energy. The surface after was relaxed from this path's end, and may not be in its lowest form.", "eV": {"r²SCAN+rVV10": 0.56, "HSE06-D3(BJ)": 0.56, "rev-vdW-DF2": 0.58, "RPBE": 0.59, "ωB97M-V": 0.56}, "agreement": "The slab's 4 methods with dispersion agree on the sign, and span 0.02 eV, or 4% of r²SCAN+rVV10's value. RPBE, without dispersion, has the same sign as r²SCAN+rVV10.", "zero_point_term_to_add_eV": {"r²SCAN+rVV10": -0.01}}, {"quantity": "reaction energy before anything leaves", "definition": "The energy of the path's end less that of the reactants apart.", "eV": {"r²SCAN+rVV10": -0.68, "HSE06-D3(BJ)": -0.61, "rev-vdW-DF2": -0.38, "RPBE": 0.48, "ωB97M-V": -0.59}, "agreement": "The slab's 4 methods with dispersion agree on the sign, and span 0.30 eV, or 44% of r²SCAN+rVV10's value. RPBE, without dispersion, has the opposite sign to r²SCAN+rVV10.", "zero_point_term_to_add_eV": {"r²SCAN+rVV10": 0.03}}, {"quantity": "desorption energy of what leaves", "definition": "The energy of the products apart less that of the path's end. It includes the surface's relaxation afterwards, and no barrier to it was searched for.", "eV": {"r²SCAN+rVV10": 1.24, "HSE06-D3(BJ)": 1.17, "rev-vdW-DF2": 0.96, "RPBE": 0.11, "ωB97M-V": 1.16}, "agreement": "The slab's 4 methods with dispersion agree on the sign, and span 0.28 eV, or 23% of r²SCAN+rVV10's value. RPBE, without dispersion, has the same sign as r²SCAN+rVV10.", "zero_point_term_to_add_eV": {"r²SCAN+rVV10": -0.04}}], "rate_constants": {"about": "log₁₀ of rates in s⁻¹ over one saddle at one site, by harmonic transition-state theory. Each takes its method's energies, and r²SCAN+rVV10's quantum vibrations of the atoms that the zero-point terms cover, with those under 50 cm⁻¹ raised to that. The spread is that of the methods with dispersion. It isn't the whole error, since tunnelling, other paths, anharmonic motion and the other atoms' entropy are left out. None is given where a barrier is too low for the theory, or from a molecule that the method binds by under 3kT. They haven't been checked against measurements, and aren't rates of growth or etching.", "tables": [{"of": "From the gas over the saddle. It's for a free site and an ideal gas at 1 Torr, and holds while adsorbed molecules mostly desorb again. None is given where they would mostly fill the site. The products lie above this saddle, so the whole step can be far slower.", "rates": [{"celsius": 150, "log10_per_second": {"r²SCAN+rVV10": -0.1, "HSE06-D3(BJ)": -1.4, "rev-vdW-DF2": -3.1, "RPBE": -12.6, "ωB97M-V": -1.4}, "spread_in_decades": 3.0}, {"celsius": 250, "log10_per_second": {"r²SCAN+rVV10": -0.1, "HSE06-D3(BJ)": -1.2, "rev-vdW-DF2": -2.6, "RPBE": -10.3, "ωB97M-V": -1.2}, "spread_in_decades": 2.5}, {"celsius": 350, "log10_per_second": {"r²SCAN+rVV10": -0.1, "HSE06-D3(BJ)": -1.0, "rev-vdW-DF2": -2.2, "RPBE": -8.6, "ωB97M-V": -1.0}, "spread_in_decades": 2.1}]}, {"of": "From the adsorbed complex over the saddle. The molecule can desorb instead, so this doesn't rank gases by how readily they react. The products lie above this saddle, so the whole step can be far slower.", "rates": [{"celsius": 150, "log10_per_second": {"r²SCAN+rVV10": 4.0, "HSE06-D3(BJ)": 2.3, "rev-vdW-DF2": 4.0, "RPBE": null, "ωB97M-V": 2.2}, "spread_in_decades": 1.8}, {"celsius": 250, "log10_per_second": {"r²SCAN+rVV10": 5.5, "HSE06-D3(BJ)": 4.1, "rev-vdW-DF2": 5.4, "RPBE": null, "ωB97M-V": 4.0}, "spread_in_decades": 1.5}, {"celsius": 350, "log10_per_second": {"r²SCAN+rVV10": 6.5, "HSE06-D3(BJ)": 5.3, "rev-vdW-DF2": 6.5, "RPBE": null, "ωB97M-V": 5.3}, "spread_in_decades": 1.2}]}, {"of": "Backwards from the path's end over the saddle. The molecule can desorb instead, so this doesn't rank gases by how readily they react.", "rates": [{"celsius": 150, "log10_per_second": {"r²SCAN+rVV10": 5.2, "HSE06-D3(BJ)": 4.6, "rev-vdW-DF2": 5.7, "RPBE": null, "ωB97M-V": 4.8}, "spread_in_decades": 1.1}, {"celsius": 250, "log10_per_second": {"r²SCAN+rVV10": 6.5, "HSE06-D3(BJ)": 6.1, "rev-vdW-DF2": 6.9, "RPBE": null, "ωB97M-V": 6.2}, "spread_in_decades": 0.8}, {"celsius": 350, "log10_per_second": {"r²SCAN+rVV10": 7.4, "HSE06-D3(BJ)": 7.1, "rev-vdW-DF2": 7.8, "RPBE": null, "ωB97M-V": 7.2}, "spread_in_decades": 0.7}]}]}, "notes": ["The bond Sn104–F102 is already made at the path's start, so the reagent is chemically bound there, and any barrier to that bond's forming is unknown."], "states": {"about": "All of these are r²SCAN+rVV10's, unless a key names another method. An atom's number is its place in the cell, and a bonded neighbour is any atom within about 1.3 times the sum of the covalent radii, which at a saddle can be a mere contact. Energies count from the surface before the step, with any arriving gas far away. An imaginary wavenumber is from DFT's curvature along a direction that the optimiser's model gave, so its size is a lower limit. A slab's gap and edges are those of the whole thin slab at its k-points, surface states and underside included, so they aren't the material's own. Where a molecule has no bound empty level, its LUMO is a state of its box. The dipole is the whole cell's, and is positive where its positive end is on top. A bond is called parted once it's over a fifth longer than at first, so its atoms can still be bonded neighbours.", "in_order": [{"state": "the surface before the step", "is": "a minimum", "lengths_Å": {"F102–Al75": 1.64}, "bonded_neighbours_Å": {"Al75": "F102 1.64, O90 1.76, O77 1.79, O86 1.83", "Al84": "F101 1.64, F100 1.75, O86 1.78, O87 1.80", "F102": "Al75 1.64"}, "bader_charges_e": {"Al75": 2.59, "Al84": 2.6, "F102": -0.88}, "gap_eV": {"r²SCAN+rVV10": 4.63, "HSE06-D3(BJ)": 5.66}, "band_edges_from_the_vacuum_eV": {"r²SCAN+rVV10": {"highest_filled": -8.27, "lowest_empty": -3.63}, "HSE06-D3(BJ)": {"highest_filled": -9.13, "lowest_empty": -3.47}}, "dipole_e_Å": -1.2}, {"state": "the arriving gas", "is": "a molecule of SnCl₄", "lengths_Å": {"Sn104–Cl105": 2.29}, "bonded_neighbours_Å": {"Sn104": "Cl105 2.29, Cl106 2.29, Cl107 2.30, Cl108 2.30", "Cl105": "Sn104 2.29"}, "bader_charges_e": {"Sn104": 2.08, "Cl105": -0.52}, "homo_lumo_gap_eV": {"r²SCAN+rVV10": 4.75, "HSE06-D3(BJ)": 5.72}}, {"state": "the adsorbed complex", "is": "a minimum off the path, the lowest that was found with the gas whole, which may lie at another site", "energy_eV": -0.74, "lengths_Å": {"Sn104–Cl105": 2.34, "Sn104–F102": 2.49, "Sn104–F79": 2.92}, "bonded_neighbours_Å": {"F79": "Al68 1.81, Al80 1.98", "F102": "Al75 1.67, Sn104 2.49", "Sn104": "Cl107 2.29, Cl108 2.32, Cl105 2.34, Cl106 2.34, F102 2.49", "Cl105": "Sn104 2.34"}, "bader_charges_e": {"F79": -0.92, "F102": -0.88, "Sn104": 2.15, "Cl105": -0.56, "sum over the atoms from the gas": 0.03}, "gap_eV": {"r²SCAN+rVV10": 3.88, "HSE06-D3(BJ)": 5.06}, "dipole_e_Å": -1.21}, {"state": "the path's start", "is": "a minimum", "energy_eV": -0.18, "lengths_Å": {"Cl105–Al84": 2.47, "Sn104–F102": 2.25, "Sn104–Cl105": 2.47, "F102–Al75": 1.71}, "other_bonds_since_the_reactants": "Al75–F100 formed, and Al63–F100 parted"}, {"state": "the saddle", "is": "a saddle", "energy_eV": -0.08, "lengths_Å": {"Cl105–Al84": 2.24, "Sn104–F102": 2.2, "Sn104–Cl105": 2.71, "F102–Al75": 1.74}, "angles_deg": {"Sn104–Cl105–Al84": 93, "Cl105–Sn104–F102": 79, "Al75–F102–Sn104": 109}, "imaginary_wavenumber_per_cm": 53, "bonded_neighbours_Å": {"Al75": "F102 1.74, F100 1.88, O77 1.80, O86 1.82, O90 1.82", "Al84": "F101 1.67, F100 2.29, O86 1.81, O87 1.83, Cl105 2.24", "F102": "Al75 1.74, Sn104 2.20", "Sn104": "F102 2.20, F100 2.23, Cl107 2.30, Cl108 2.31, Cl106 2.33, Cl105 2.71", "Cl105": "Al84 2.24, Sn104 2.71"}, "bader_charges_e": {"Al75": 2.61, "Al84": 2.58, "F102": -0.84, "Sn104": 2.25, "Cl105": -0.73}, "gap_eV": {"r²SCAN+rVV10": 3.94, "HSE06-D3(BJ)": 4.88}, "dipole_e_Å": -1.28, "other_bonds_since_the_reactants": "Al75–F100 and F100–Sn104 formed, and Al63–F100 and Al84–F100 parted"}, {"state": "the path's end", "is": "a minimum", "energy_eV": -0.68, "lengths_Å": {"Cl105–Al84": 2.09, "Sn104–F102": 2.28, "Sn104–Cl105": 4.88, "F102–Al75": 1.72}, "bonded_neighbours_Å": {"Al75": "F102 1.72, F100 1.91, O86 1.80, O77 1.80, O90 1.85", "Al84": "F101 1.71, O86 1.78, O87 1.81, Cl105 2.09", "F102": "Al75 1.72, Sn104 2.28", "Sn104": "F100 2.09, F102 2.28, F101 2.31, Cl107 2.29, Cl106 2.31, Cl108 2.31", "Cl105": "Al84 2.09"}, "bader_charges_e": {"Al75": 2.61, "Al84": 2.57, "F102": -0.85, "Sn104": 2.32, "Cl105": -0.81}, "gap_eV": {"r²SCAN+rVV10": 4.11, "HSE06-D3(BJ)": 5.06}, "dipole_e_Å": -1.33, "other_bonds_since_the_reactants": "Al75–F100, F100–Sn104 and F101–Sn104 formed, and Al63–F100 and Al84–F100 parted"}, {"state": "the surface after the step", "is": "a minimum", "lengths_Å": {"Cl105–Al84": 2.08}, "bonded_neighbours_Å": {"Al75": "F100 1.64, O90 1.76, O77 1.79, O86 1.83", "Al84": "F101 1.75, O86 1.78, O87 1.80, Cl105 2.08", "Cl105": "Al84 2.08"}, "bader_charges_e": {"Al75": 2.59, "Al84": 2.56, "Cl105": -0.82}, "gap_eV": {"r²SCAN+rVV10": 4.64, "HSE06-D3(BJ)": 5.67}, "band_edges_from_the_vacuum_eV": {"r²SCAN+rVV10": {"highest_filled": -8.23, "lowest_empty": -3.59}, "HSE06-D3(BJ)": {"highest_filled": -9.08, "lowest_empty": -3.42}}, "dipole_e_Å": -1.18, "other_bonds_since_the_reactants": "Al63–F101 and Al75–F100 formed, and Al63–F100 and Al84–F100 parted"}, {"state": "the leaving gas", "is": "a molecule of SnCl₃F", "lengths_Å": {"Sn104–F102": 1.9}, "bonded_neighbours_Å": {"F102": "Sn104 1.90", "Sn104": "F102 1.90, Cl108 2.29, Cl107 2.29, Cl106 2.29"}, "bader_charges_e": {"F102": -0.69, "Sn104": 2.24}, "homo_lumo_gap_eV": {"r²SCAN+rVV10": 4.89, "HSE06-D3(BJ)": 5.87}}]}, "structures": {"about": "Positions in Å of the reacting groups and the atoms that hold them, with the vacuum along +z. The minima and saddles are r²SCAN+rVV10's. The slab is periodic in its plane, so two bonded atoms may be printed a cell apart.", "the path's start": "Al75 9.19 2.47 15.87; O77 10.34 2.58 14.52; Al84 7.71 0.01 16.04; O86 7.51 1.80 15.65; O87 6.52 -0.62 14.80; O90 8.59 4.14 15.42; F100 9.46 0.48 15.87; F101 8.00 -1.55 16.61; F102 9.83 2.51 17.46; Sn104 10.26 0.60 18.57; Cl105 7.80 0.66 18.42; Cl106 12.18 0.67 17.25; Cl107 10.59 1.83 20.48; Cl108 10.31 -1.65 19.11", "the saddle": "Al75 9.22 2.52 15.96; O77 10.33 2.56 14.55; Al84 7.56 0.03 16.14; O86 7.64 1.73 15.53; O87 6.44 -0.65 14.85; O90 8.58 4.14 15.40; F100 9.70 0.77 16.45; F101 8.31 -1.43 16.39; F102 9.44 2.83 17.66; Sn104 9.99 0.94 18.65; Cl105 7.32 0.60 18.29; Cl106 12.17 1.55 18.09; Cl107 9.53 1.91 20.68; Cl108 10.22 -1.33 18.95", "the path's end": "Al75 9.30 2.50 15.90; O77 10.36 2.65 14.45; Al84 7.00 0.28 16.30; O86 7.69 1.77 15.60; O87 6.44 -0.67 14.86; O90 8.62 4.15 15.42; F100 10.19 0.81 16.07; F101 8.30 -0.40 17.17; F102 9.48 2.48 17.62; Sn104 10.26 0.39 18.11; Cl105 5.42 0.76 17.58; Cl106 12.30 1.46 18.33; Cl107 9.03 0.59 20.04; Cl108 10.89 -1.83 17.92"}, "notes_on_the_results": {"doubts": ["The path's start lies 0.56 eV above the adsorbed complex. No path up to it was converged, so a higher saddle may lie there.", "DFT also converged a saddle 0.42 eV lower, on a proposed path that it didn't follow. That may belong to only a part of the step or lead to a poorer product, or the barrier may be that much lower."]}, "run_times": ["search for a molecule's low forms with the learned potential OrbMol-v2, 2 runs (5 atoms): 13 to 14 s each on 8 vCPUs (AMD EPYC).", "search for the step's paths with the learned potential PET-MAD and D3(BJ) (108 atoms): 5,948 s on 16 vCPUs (AMD EPYC).", "r²SCAN+rVV10 relaxation, with the learned potential PET-MAD choosing the steps, 10 runs (103 to 108 atoms): 36 to 158 s each on 16 vCPUs (AMD EPYC, Intel Xeon).", "r²SCAN+rVV10 single point, with a search for lower electronic states, 13 runs (103 to 108 atoms): 40 to 128 s each on 16 vCPUs (AMD EPYC, Intel Xeon, Intel Xeon 6975P-C).", "r²SCAN+rVV10 relaxation of a molecule in the DFT code, with the learned potential PET-MAD choosing the steps, 3 runs (5 atoms): 15 to 79 s each on 8 vCPUs (AMD EPYC, Intel Xeon).", "r²SCAN+rVV10 single point of a molecule in the DFT code, with a search for lower electronic states, 5 runs (5 atoms): 20 to 95 s each on 8 vCPUs (AMD EPYC, Intel Xeon).", "r²SCAN+rVV10 search for saddles and their ends in the DFT code, with the learned potential PET-MAD choosing the steps (108 atoms): 1,155 s on 16 vCPUs (Intel Xeon).", "rev-vdW-DF2 single point of a molecule in the DFT code, with a search for lower electronic states, 4 runs (5 atoms): 17 to 21 s each on 8 vCPUs (AMD EPYC).", "RPBE single point of a molecule in the DFT code, with a search for lower electronic states, 4 runs (5 atoms): 8 to 12 s each on 8 vCPUs (AMD EPYC).", "HSE06-D3(BJ) single point of a molecule in the DFT code, with a search for lower electronic states, 2 runs (5 atoms): 20 to 24 s each on 8 vCPUs (AMD EPYC).", "ωB97M-V single point of a molecule in the DFT code, with a search for lower electronic states, 2 runs (5 atoms): 51 to 54 s each on 8 vCPUs (AMD EPYC).", "rev-vdW-DF2 single point, with a search for lower electronic states, 3 runs (103 atoms): 38 to 57 s each on 16 vCPUs (AMD EPYC).", "RPBE single point, with a search for lower electronic states, 3 runs (103 atoms): 21 to 41 s each on 16 vCPUs (AMD EPYC, Intel Xeon).", "HSE06-D3(BJ) single point, with a search for lower electronic states, 3 runs (103 atoms): 11 to 14 s each on one H200.", "ωB97M-V single point, with a search for lower electronic states, 3 runs (103 atoms): 21 to 22 s each on one H200.", "rev-vdW-DF2 single points on 4 structures in the DFT code, with a search for lower electronic states (108 atoms): 445 s on 16 vCPUs (Intel Xeon).", "RPBE single points on 4 structures in the DFT code, with a search for lower electronic states (108 atoms): 417 s on 16 vCPUs (Intel Xeon).", "HSE06-D3(BJ) single points on 4 structures in the DFT code, with a search for lower electronic states (108 atoms): 57 s on one H100.", "ωB97M-V single points on 4 structures in the DFT code, with a search for lower electronic states (108 atoms): 85 s on one H100.", "r²SCAN+rVV10 force constants by finite differences in the DFT code, 5 runs (103 to 108 atoms): 464 to 1,677 s each on 16 vCPUs (AMD EPYC, Intel Xeon).", "r²SCAN+rVV10 force constants by finite differences in the DFT code, 2 runs (5 atoms): 98 to 102 s each on 8 vCPUs (AMD EPYC).", "search for bound states with the learned potential PET-MAD and D3(BJ) (108 atoms): 267 s on 16 vCPUs (Intel Xeon).", "search for low forms with the learned potential PET-MAD and D3(BJ) (103 atoms): 1,075 s on 16 vCPUs (AMD EPYC).", "r²SCAN+rVV10 relaxation of a molecule in the DFT code, with the learned potential OrbMol-v2 choosing the steps, 2 runs (5 atoms): 16 to 20 s each on 16 vCPUs (AMD EPYC).", "HSE06-D3(BJ) single point of a molecule in the DFT code, with a search for lower electronic states, 2 runs (5 atoms): 8 to 11 s each on one H200.", "ωB97M-V single point of a molecule in the DFT code, with a search for lower electronic states, 2 runs (5 atoms): 11 to 16 s each on one H200."]}